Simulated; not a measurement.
{"formula": "La2Ni4PdSb3", "space_group": "P-4m2", "property": "Mössbauer parameters", "of": {"nucleus": "121Sb"}, "method": {"name": "r²SCAN", "program": "dft", "known_error": "In our tests its isomer shifts missed 16 measured ones by 0.5 mm/s on average, and its quadrupole couplings missed 83 measured ones of various elements, three of them Sb's, by 10% in the median."}, "notes": ["The parameters are for atoms at rest. Velocities are for the γ ray of 37.13 keV. The coupling is eQVzz, for the ground level's tabulated quadrupole moment Q of −543 mb (Stone, IAEA, INDC(NDS)-0833, 2021). A site's number counts its element's sites in the structure's order.", "The isomer shift is against InSb, from the density at the nucleus by a straight line that is fitted to the measured shifts of 16 sites. In our tests that line put InSb itself at +0.47 mm/s, and not at zero. How well it ranks similar crystals hasn't been tested.", "Spin–orbit coupling is left out, which can move the gradients at and beside Sb. In our tests it moved some heavy elements' by next to nothing, and Bi's in Bi₂Se₃ by over half."], "values": {"sites": {"Sb1": {"isomer_shift_mm_per_s": 1.62, "quadrupole_coupling_mm_per_s": 3.4, "Vzz_1e21_V_per_m2": -7.75, "asymmetry": 0, "Vzz_axis": "along c"}, "Sb2": {"isomer_shift_mm_per_s": 2.28, "quadrupole_coupling_mm_per_s": -0.47, "Vzz_1e21_V_per_m2": 1.06, "asymmetry": 0.13, "Vzz_axis": "along c (towards a neighbouring Ni)"}}, "mean_isomer_shift_mm_per_s": 2.06}, "structure": {"cell": {"a": 4.371, "c": 10.164}, "sites": [["La", "2g", 0, 0.5, 0.2505], ["Ni", "1a", 0, 0, 0], ["Ni", "1b", 0.5, 0.5, 0], ["Ni", "2g", 0, 0.5, 0.6269], ["Pd", "1c", 0.5, 0.5, 0.5], ["Sb", "1d", 0, 0, 0.5], ["Sb", "2g", 0, 0.5, 0.8723]], "relaxed_in": "r²SCAN", "starting_structure": "a calculated one from the Alexandria database"}, "ground_state": {"method": "r²SCAN", "program": "dft", "energy_above_hull_meV_per_atom": 45, "magnetic_order": "none"}, "notes_on_the_results": {"notes": ["By Löwdin's projections, Sb1's valence shell holds 1.56 s and 3.70 p electrons, of which the p orbital along the axis of Vzz holds 1.25 electrons, and the two across it 1.23 each on average; Sb2's valence shell holds 1.53 s and 3.77 p electrons, of which the p orbital along the axis of Vzz holds 1.25 electrons, and the two across it 1.26 each on average. These counts move charge from anions to cations, so they compare only between sites with like neighbours, and to about 0.03 electron. In our tests an imbalance of under 0.2 electron followed the gradient poorly. In a few test crystals an s electron was worth about −19 mm/s of shift, and a p electron +1."]}, "run_times": {"this_property": ["r²SCAN single point with electric field gradients (10 atoms, 2,028 k-points): 47 s on 16 vCPUs (AMD EPYC).", "r²SCAN single point with electric field gradients (10 atoms, 968 k-points): 90 s on 4 vCPUs (AMD EPYC).", "r²SCAN single point (10 atoms, 432 k-points): 64 s on 4 vCPUs (AMD EPYC).", "Together these used 23 vCPU-minutes."]}}